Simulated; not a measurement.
{"formula": "YMn3Ni2", "space_group": "Amm2", "property": "Bader charges", "method": {"name": "r²SCAN, with Bader's analysis of the density", "program": "our DFT code", "known_error": "In our tests on over 100 crystals, our DFT code's and VASP's mean charges of an element differed by 0.01 e in the median, and by about 0.3 e at most, in perchlorates, where our DFT code's match a calculation with all the electrons."}, "notes": ["A Bader charge is not an oxidation state: in a salt it's usually smaller, and in an alloy it also counts how the atoms share the space.", "Our own script averages the atoms' charges, and gives any maximum of the density on a bond between two like atoms of a non-metal or metalloid to those atoms.", "Electrons between the atoms, as in an electride, count as an atom's unless the density has a maximum there.", "The remaining notes are on the crystal's structure and ground state.", "r²SCAN can give a metal moments that are too large, or that the real one lacks, and can choose the wrong order.", "r²SCAN's large moments on Mn made several metals' volumes over 5% too large in our tests."], "caution": "The crystal's structure or ground state is in some doubt; see the notes after the results.", "structure": {"cell": {"a": 4.061, "b": 9.03, "c": 5.124}, "sites": [["Y", "2a", 0, 0, 0], ["Mn", "2b", 0.5, 0, 0.4941], ["Mn", "4e", 0.5, 0.248, 0.263], ["Ni", "4d", 0, 0.1656, 0.5161]], "relaxed_in": "r²SCAN", "starting_structure": "a calculated one from the Alexandria database"}, "values": {"mean_charges_e": {"Y": 1.68, "Mn": 0.05, "Ni": -0.91}, "mean_basin_volumes_Å3": {"Y": 15.5, "Mn": 15.3, "Ni": 16.3}}, "ground_state": {"method": "r²SCAN", "program": "our DFT code", "energy_above_hull_meV_per_atom": 11, "magnetic_order": "antiferromagnetic", "kind_of_order_is_decided_in_this_method": false}, "notes_on_the_results": {"notes": ["The remaining notes are on the crystal's structure and ground state.", "The crystal's relaxation began in space group Cmmm with 6 atoms in the primitive cell, and didn't keep that symmetry.", "The magnetic order is undecided, since the lowest states are too close to rank with confidence.", "A non-collinear magnetic order, of which none was calculated, is likely to be lower.", "The starting and relaxed structures are both distorted forms of one more symmetric crystal, but about different axes of it. The given structure, and any values by direction, are those of one domain of that distortion. A mixture of domains, or warmth, could average the distortion out."]}, "run_times": {"this_property": ["Our DFT code, r²SCAN single point with Bader charges (12 atoms, 480 k-points, spin-polarised): 95 s on 16 vCPUs (AMD EPYC)."]}}